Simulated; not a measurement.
{"property": "adsorption energy beyond DFT", "adsorbate": "MeNH2", "adsorbate_name": "methylamine", "adsorbate_formula": "CH5N", "surface": "bare monoclinic HfO₂(-111)", "series": ["Adsorption of ammonia and the methylamines on bare monoclinic HfO₂(-111), changing the number of methyl groups", "Adsorption of ammonia and the primary amines, RNH2, on bare monoclinic HfO₂(-111), changing the group R", "Adsorption of MeNH2 on bare oxides, changing the oxide", "Adsorption of MeNH2 on monoclinic HfO₂(-111), changing how the surface is ended"], "definition": "The energy of the slab with one adsorbate, less those of the relaxed clean slab and the free adsorbate, so that a negative one means binding. It has no zero-point, thermal or spin–orbit term.", "slab": "The slab was cut from the bulk crystal, with 3 trilayers, of which the lowest is held. Its back is bare and relaxed. Its cell has 72 O and 36 Hf, and one adsorbate on one side, which is 0.76 per nm².", "structures": "A value beyond DFT is from single points on r²SCAN+rVV10's lattice and structures, and not at its own minimum. The structure with the adsorbate is the lowest found in which it stays whole, from poses that learned potentials proposed. Its N is bonded to 1 Hf of the surface. It donates 1 hydrogen bond.", "methods": {"RPA": "Exact exchange and the RPA's correlation on PBEsol's orbitals, with PAW, cutoffs of 570 eV for the orbitals and 200 eV for the response, and the DFT code's own corrections for that cutoff and for the mesh. It takes the whole slab, without spin, in a cell 22 Å high, with the Γ point, and the free adsorbate in a box. rSE adds renormalised single excitations.", "the functionals": "Plane-wave PAW DFT, with a dipole correction and Gaussian smearing of 0.01 eV, extrapolated to none. r²SCAN+rVV10 relaxed the slabs at a cutoff of 570 eV with the Γ point. rev-vdW-DF2, RPBE-D3, HSE06-D3 and ωB97M-V are self-consistent single points on those structures, at 510 eV (570 for ωB97M-V). D3 is the dftd3 library's, with zero damping for RPBE and Becke–Johnson damping for HSE06. The free adsorbate is in a box, at Γ. The DFT code's cutoffs are the middle of a smooth edge, and its single points have its search for lower electronic states. The slab's runs have no spin, and that with the adsorbate was tested for a magnetic state."}, "known_errors": {"beyond DFT": "This sort of face and adsorbate is unchecked against measurements. Against 13 measured energies of small molecules on bare TiO₂, RPA+rSE erred by 0.23 eV (29%) on average, nearly all by binding too strongly, which missed our marks; RPA erred by 0.06 eV (8%) on average, which met our marks; r²SCAN+rVV10 erred by 0.14 eV (18%) in the same cases. rSE can overshoot in bonds to a metal with an empty d shell. In 76 adsorptions on covalent faces, mostly weak ones (with a median of 0.4 eV), correcting a cluster to CCSD(T) moved RPA+rSE by 0.03 eV (6%) on average, and the RPA alone lay 0.09 eV (17%) from the result. In tests of convergence alone, a finer mesh or a higher response cutoff moved the RPA by 0.01 eV (1%) on average.", "the functionals": "Against 25 measured energies of small molecules on bare MgO, TiO₂ and ZnO, r²SCAN+rVV10 passed our check. It missed them by 0.12 eV on average (20% of their mean), always binding too strongly, and changes between like cases by 0.08 eV (23%). The other methods' errors in the energies were 9% in rev-vdW-DF2, 17% in RPBE-D3, 24% in HSE06-D3 and 19% in ωB97M-V. In 76 adsorptions of molecules on silicon and, less often, its oxide and nitride, mostly weak ones, the mean differences from our values corrected to CCSD(T) were 8% (0.05 eV) for r²SCAN+rVV10, 10% for rev-vdW-DF2, 12% for ωB97M-V, 15% for RPBE-D3 and 17% for HSE06-D3. In 70 random cases, two searches that were at least as thorough as this one differed by over 0.05 eV in five (by up to 1.2 eV, or about 50%), and in a sixth only one of them found a minimum with the molecule whole. So a lower structure is missed in a few per cent or more. In 25 cases, 1.3 to 2 times the area moved the energy by 0.02 eV on average (1%), and 0.19 at most. In 27 cases on nine crystalline faces, a slab half as thick again moved it by 0.01 eV on average (1%) and 0.08 at most, but on rutile TiO₂(110) the thickness moved it by up to 0.3 eV (12%)."}, "adsorption_energy_eV": {"RPA+rSE": -1.61, "RPA": -1.47, "r²SCAN+rVV10": -1.61, "rev-vdW-DF2": -1.44, "RPBE-D3": -1.39, "HSE06-D3": -1.59, "ωB97M-V": -1.63}, "agreement": "All the methods agree on the sign.", "parts_of_RPA+rSE_eV": {"without_correlation": -0.63, "RPA_correlation": -0.84, "single_excitations": -0.14}, "structure": {"about": "In Å, from the slab's nearest atom, with z along the outward normal.", "cell_ang": [[11.87, 0.0, 0.0], [-4.945, 11.033, 0.0], [0.0, 0.0, 26.0]], "adsorbate": ["C 0.35 3.21 1.74", "N 1.31 2.46 0.91", "H 0.58 4.28 1.71", "H -0.66 3.05 1.35", "H 0.36 2.87 2.78", "H 0.98 1.49 0.82", "H 2.22 2.44 1.36"], "nearest_atoms_of_the_slab": ["O 0.00 0.00 0.00", "Hf 1.63 2.96 -1.35", "O 3.62 2.54 -0.60", "O -0.37 2.41 -1.25", "O -2.70 2.66 -0.43", "O 0.49 4.74 -1.07", "Hf -1.52 4.18 -1.21", "O 2.06 0.98 -1.93", "Hf -1.57 0.76 -0.96", "Hf 1.05 -0.93 -1.44", "O 2.91 -1.02 -0.44", "O 0.62 7.25 0.00", "Hf 4.12 0.51 -1.18"]}, "run_times": ["the RPA on PBEsol's orbitals, in the DFT code (115 atoms): 71 s on one H100.", "the RPA on PBEsol's orbitals, in the DFT code (108 atoms): 72 s on one H200.", "the RPA on PBEsol's orbitals, for the free adsorbate, in the DFT code (7 atoms): 20 s on one H200."]}